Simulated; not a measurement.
{"film": "amorphous In–Ga–Zn oxide (In:Ga:Zn = 2:1:3)", "defect": "one H in an oxygen vacancy", "method": "Plane-wave PAW DFT in VASP 6.6.1, with the potentials In_d, Ga_d_GW, Zn, O and H, at 450 eV, in a periodic amorphous cell of about 72 metal atoms, made self-consistent at the one k-point (¼, ¼, ¼). Each run begins with a rough one in PBEsol, which in a charged cell gives a BRMIX warning, as it starts from neutral atoms. Every run is a single point at a structure that r²SCAN relaxed in our DFT code, in a cell that a learned potential had quenched. A defect's structure is a minimum from a search about one site. It needn't be the lowest there, nor its charge the stable one. The cell has one defect for about 100 O, and a uniform background cancels any charge. Its O are matched to the perfect film's by the least movement, which also names any vacant site, and a distance from the defect is from the nearest of that site and its H. r²SCAN and LAK are meta-GGAs, and HSE06 is a screened hybrid. A quadrupole coupling, as NMR sees it, is C_Q = eQV_zz/h, where V_zz is the largest principal value in size of the electric field gradient at the nucleus, with the atoms at rest and no spin. η is that tensor's asymmetry, from 0 to 1, and near 1 the sign of C_Q means little. Q is 2.85783 for ²H, −25.58 for ¹⁷O, 772 for ¹¹⁵In, 107 for ⁷¹Ga and 122 for ⁶⁷Zn, in mb (Pyykkö, Mol. Phys. 116, 1328, 2018), the last good to 8%. The cores are frozen, so their polarisation is left out. The atoms described are any H, any hydroxyl's O, the nearest metal to any H on metal and, where electrons are trapped, the nearby metal or pair of metals whose spheres gain most s electrons in r²SCAN. Beside an H, those must also match the metals that hold the electrons in our DFT code. If that leaves no O or no metal, the most changed one is added, which is that within 4 Å whose 1s level the defect moves most, up or down. In, Ga and Zn count as bonded to O within 2.65, 2.35 and 2.5 Å, and to H within 2.45, 2.2 and 2.25, and H to O within 1.3.", "film's_making": "The film is modelled by 7 cubic, periodic and stoichiometric cells of 162 atoms, with no surface and no hydrogen of their own. A learned potential cooled each from a melt, at 10 K/ps from 1,900 to 700 K, at no pressure. 3 more of this film's cells were dropped for beginning to crystallise. r²SCAN relaxed the cells to zero pressure, though a cube keeps a shear stress of about 1 GPa, and aged them: it put a vacancy (neutral, and +2) or a proton at each O, or a hydride beside each metal atom, relaxed, undid that and relaxed again, and kept any form that was over 0.04 eV lower with no O–O or metal–metal bond. A wider search can still find lower ones. A sputtered or ALD film isn't made so, and its structure may differ.", "known_errors": "Against PySCF's r²SCAN with all electrons in 11 small molecules, the gradients at In, Ga and Zn were on average 10 to 12% too small with the usual potentials, and 2 to 4% with semicore ones, which free the next s and p shells. With either they were about 4% too small at O, and 3% too large at H. In four cells of amorphous InGaZnO₄, semicore potentials raised In's by 10%, Ga's by 9% and Zn's by 4%. No value here is corrected for that. In five defects' cells with the usual potentials, a cutoff of 600 eV or four k-points moved an element's in r²SCAN by under 1% on average. No larger cell was tried, and no second code has repeated a film.", "lab_check": "Against seven measured couplings of Zn, Ga and O in crystalline oxides and hydroxides, r²SCAN's median miss was 20%, which misses our bar of 15%, LAK's 20% and HSE06's 18%. r²SCAN's were 20 to 26% too small at three Ga, 43% at the one Zn, and up to 17% too large at three O. With semicore potentials, which we tried afterwards, its median miss was 18%. We found none at In or H, or in a film.", "series": "Quadrupole couplings: single H atoms in oxygen vacancies in amorphous In–Ga–Zn oxide (In:Ga:Zn = 2:1:3)", "cell": {"name": "cell 6, site 121", "atoms_with_no_defect": "In24 Ga12 Zn36 O90", "side_Å": 12.56, "film's_density_g/cm³": 6.06}, "charge": "−1", "hydrogen_is": "H on metal", "metals_about_the_vacant_site_in_the_perfect_film": "In2Ga", "atoms_within_4_Å_of_the_defect_or_described_below,_by_their_numbers_in_this_cell,_xyz_in_Å": "the vacant site: -0.19 -0.39 -0.46; H 161: 0.00 0.00 0.00; Ga 27: -0.39 -0.05 1.54; O 103: -0.67 -0.81 -2.54; In 12: 1.01 -1.99 -1.70; In 1: -0.75 1.44 -1.98; O 96: 1.19 2.00 -1.08; O 86: -2.04 0.73 1.69; O 89: -0.99 -1.88 1.77; O 156: 1.28 -0.47 2.40; O 104: 2.60 -0.95 -0.53; O 113: -2.99 -1.19 -0.76; O 77: 0.21 2.35 1.85; Ga 30: 1.54 2.59 0.63; O 85: 0.96 -3.19 0.11; Zn 47: -2.36 -2.43 0.51; Zn 41: 2.87 -0.19 1.25; Ga 31: -2.25 -1.79 -2.38; O 125: -2.25 2.13 -0.71; Zn 69: 1.11 -2.39 1.92; Zn 70: 2.60 0.78 -1.82; O 138: 1.80 -0.61 -3.14; In 21: -3.64 0.73 0.24; O 101: 3.03 1.72 1.28; O 151: -1.26 -3.36 -2.53; In 9: -1.77 3.06 1.35; Zn 57: -2.29 0.78 -4.12", "about_this_form": ["A wider search in r²SCAN has since found a lower form at this site and charge.", "In r²SCAN this form's highest filled level lies over the conduction edge or within 0.3 eV of it, so in a larger cell the band may take its electrons.", "Its H is bonded as at charge +1, and metals nearby trap the two further electrons. Except in Ga-rich films with no In, such forms nearly always lie over their site's form at +1 in HSE06, even with the Fermi level at the conduction edge.", "The film doesn't go back once this defect is undone, so its changes include a lasting rearrangement."], "nuclei": [{"nucleus": "²H of atom 161", "is": "an H on metal", "neighbours_(and_how_many_O_each_metal_has)": "Ga at 1.59 Å (3 O); nearest O at 2.56 and 2.75 Å", "C_Q_MHz": {"r²SCAN": 0.072, "LAK": 0.075, "HSE06": 0.072}, "η": {"r²SCAN": 0.1, "LAK": 0.1, "HSE06": 0.1}}, {"nucleus": "¹⁷O of atom 151", "is": "the most changed O within 4 Å", "neighbours_(and_how_many_O_each_metal_has)": "Ga at 1.86 Å (4 O), Zn at 1.89 Å (4 O), Zn at 2.02 Å (4 O)", "from_the_defect_Å": 3.76, "in_the_perfect_film": "Ga at 1.88 Å (4 O), Zn at 2.01 Å (4 O), Zn at 2.16 Å (4 O), In at 2.41 Å (6 O)", "moved_from_there_Å": 0.43, "in_the_perfect_film_in_r²SCAN": {"C_Q_MHz": -2.63, "η": 0.86}, "C_Q_MHz": {"r²SCAN": 2.94, "LAK": 2.75, "HSE06": 3.07}, "η": {"r²SCAN": 0.95, "LAK": 0.99, "HSE06": 0.97}}, {"nucleus": "⁷¹Ga of atom 27", "is": "the nearest metal to an H on metal", "neighbours": "O at 1.83, 1.93 and 1.93 Å; H at 1.59 Å; nearest metal Zn at 2.80 Å", "from_the_defect_Å": 1.59, "in_the_perfect_film": "O at 1.87, 1.89, 1.96, 2.01 and 2.06 Å; nearest metal Zn at 2.88 Å", "moved_from_there_Å": 0.18, "in_the_perfect_film_in_r²SCAN": {"C_Q_MHz": -12.5, "η": 0.2}, "C_Q_MHz": {"r²SCAN": 25.6, "LAK": 25.9, "HSE06": 26.3}, "η": {"r²SCAN": 0.53, "LAK": 0.53, "HSE06": 0.54}}, {"nucleus": "¹¹⁵In of atom 1", "is": "a metal with a share of the trapped electrons", "neighbours": "O at 2.08, 2.21, 2.22 and 2.32 Å; nearest metal Zn at 2.71 Å", "from_the_defect_Å": 2.45, "in_the_perfect_film": "O at 2.09, 2.09, 2.13, 2.20 and 2.22 Å; nearest metal Zn at 3.21 Å", "moved_from_there_Å": 0.43, "s_electrons_gained_in_r²SCAN": 0.11, "in_the_perfect_film_in_r²SCAN": {"C_Q_MHz": 224, "η": 0.91}, "C_Q_MHz": {"r²SCAN": -158, "LAK": -167, "HSE06": -176}, "η": {"r²SCAN": 0.7, "LAK": 0.64, "HSE06": 0.65}}, {"nucleus": "⁶⁷Zn of atom 57", "is": "a metal with a share of the trapped electrons", "neighbours": "O at 1.95, 2.04 and 2.11 Å; nearest metal In at 2.71 Å", "from_the_defect_Å": 4.38, "in_the_perfect_film": "O at 1.94, 1.94, 1.96 and 1.97 Å; nearest metal In at 2.96 Å", "moved_from_there_Å": 0.56, "s_electrons_gained_in_r²SCAN": 0.08, "in_the_perfect_film_in_r²SCAN": {"C_Q_MHz": 17.7, "η": 0.72}, "C_Q_MHz": {"r²SCAN": 15.0, "LAK": 16.1, "HSE06": 15.6}, "η": {"r²SCAN": 0.89, "LAK": 0.96, "HSE06": 1.0}}], "other_atoms_within_4_Å": {"columns": "the atom (and its neighbours), its distance from the defect in Å, C_Q in MHz in the perfect film in r²SCAN, the same here in r²SCAN, LAK and HSE06, and η here in r²SCAN", "rows": ["O 103 (In3Ga, was In2GaZn) 2.17 -3.27 -2.19 -2.17 -2.38 0.75", "In 12 (5 O, was 6 O) 2.35 208 -225 -222 -238 0.17", "O 96 (InGaZn2) 2.56 -2.44 -3.73 -3.59 -3.87 0.83", "O 86 (In2GaZn) 2.75 4.04 -3.21 -3.10 -3.35 0.71", "O 89 (InGaZn2) 2.76 3.99 -3.89 -3.66 -4.15 0.96", "O 156 (GaZn3) 2.76 -3.16 -2.92 -2.87 -2.99 0.85", "O 104 (InGaZn2) 2.82 1.97 -2.39 -2.27 -2.55 0.82", "O 113 (InGaZn) 2.92 5.09 5.58 5.28 5.75 0.41", "O 77 (InGa2) 3.00 5.00 3.22 3.06 3.36 0.69", "Ga 30 (4 O) 3.08 17.1 14.9 15.1 15.6 0.34", "O 85 (InGaZn2) 3.08 1.69 1.72 1.70 1.77 0.58", "Zn 47 (4 O) 3.13 27.7 25.8 26.3 26.5 0.77", "Zn 41 (4 O) 3.14 23.7 19.1 19.5 19.2 0.45", "Ga 31 (4 O) 3.14 10.0 26.9 27.0 27.6 0.25", "O 125 (In3Zn) 3.18 2.30 -1.99 -1.98 -2.00 0.52", "Zn 69 (5 O) 3.26 9.8 8.2 8.4 8.7 0.71", "Zn 70 (5 O) 3.27 27.2 19.7 20.1 19.7 0.50", "O 138 (In2Zn2) 3.35 2.93 3.10 2.91 3.32 0.51", "In 21 (6 O) 3.69 160 164 164 171 0.60", "O 101 (InGaZn) 3.72 4.31 4.59 4.23 4.85 0.13", "In 9 (6 O) 3.78 -214 174 171 181 0.81"]}, "run_times": ["r²SCAN ground state, with core levels and field gradients, in VASP, 2 runs (162 atoms): 612 to 624 s each on 16 vCPUs (Intel Xeon).", "LAK ground state, with core levels and field gradients, in VASP (162 atoms): 713 s on 16 vCPUs (AMD EPYC).", "HSE06 ground state, with core levels and field gradients, in VASP (162 atoms): 2,975 s on 16 vCPUs (AMD EPYC)."]}